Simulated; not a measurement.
{"formula": "Cs2CuCl4", "space_group": "Pnma", "property": "relaxed structure and ground state", "method": {"name": "BLYP", "program": "dft", "in_general": "The crystal is relaxed with density functional theory in a plane-wave PAW code, using BLYP, a GGA functional, with spin. DFT starts from a learned potential's guess (PET-MAD or PET-OMat) where that lies near the starting structure, and from the starting structure too where the guess goes far. A few collinear magnetic orders are tried wherever a moment survives, and the relaxation keeps the starting symmetry unless such an order lowers it. All this is at 0 K, for perfectly ordered crystals, without zero-point energy, spin–orbit coupling, a Hubbard U or long-range dispersion forces."}, "structure": {"cell": {"a": 10.331, "b": 8.036, "c": 12.867}, "sites": [["Cs", "4c", 0.0126, 0.25, 0.1779], ["Cs", "4c", 0.1376, 0.25, 0.5947], ["Cu", "4c", 0.2281, 0.25, 0.9147], ["Cl", "4c", 0.0106, 0.25, 0.8744], ["Cl", "4c", 0.3435, 0.25, 0.0691], ["Cl", "8d", 0.2199, 0.0123, 0.3597]], "relaxed_in": "BLYP", "starting_structure": "a measured one from the Crystallography Open Database", "before_relaxation": {"space_group": "Pnma", "cell": {"a": 9.76, "b": 7.609, "c": 12.397}, "sites": [["Cs", "4c", 0.0056, 0.25, 0.1748], ["Cs", "4c", 0.134, 0.25, 0.6032], ["Cu", "4c", 0.2305, 0.25, 0.9181], ["Cl", "4c", 0.0054, 0.25, 0.8812], ["Cl", "4c", 0.343, 0.25, 0.0751], ["Cl", "8d", 0.2063, 0.0112, 0.3556]]}}, "values": {"volume_Å3_per_atom": 38.15, "density_g_per_cm3": 2.93, "formation_energy_eV_per_atom": -1.479, "band_gap_eV": 0.62, "least_direct_gap_eV": 0.62, "magnetic_order": "antiferromagnetic", "net_spin_moment_μB_per_formula_unit": 0.0, "largest_atomic_spin_moment_μB": 0.51}, "measured": ["Measured at an unlisted temperature: a = 9.760 Å, b = 7.609 Å and c = 12.397 Å (McGinnety, Journal of the American Chemical Society 94, 8406, 1972; COD 4124510). The relaxed volume is 16.0% larger. In the measured cell, the relaxed fractional coordinates put every atom within 0.15 Å of its measured place."], "notes_on_the_results": {"notes": ["Relaxed Cs₂CuCl₄: space group Pnma, 28 atoms in the primitive cell, 38.15 Å³ per atom, 2.93 g/cm³", "Neighbours: Cs1 has 9 Cl at 3.61 to 4.08 Å and 1 Cu at 4.05 Å. Cs2 has 11 Cl at 3.68 to 4.29 Å and 2 Cu at 4.22 and 4.23 Å. Cu has 4 Cl (2 at 2.29, 1 at 2.31 and 1 at 2.32 Å) [CuCl₄, with angles of 98, 99 and 134°]. Cl1 has 1 Cu at 2.31 Å and 5 Cs at 3.83 to 4.08 Å. Cl2 has 1 Cu at 2.32 Å and 5 Cs (2 at 3.69, 1 at 3.70 and 2 at 4.04 Å). Cl3 has 1 Cu at 2.29 Å and 5 Cs (3 at 3.61 to 3.70 and 2 at 4.27 to 4.29 Å).", "DFT ends in this structure both from the starting structure and from a learned potential's guess.", "Formation energy: −1.479 eV per atom, from bcc Cs (space group Im-3m), fcc Cu (space group Fm-3m) and Cl₂ molecules.", "Magnetism: antiferromagnetic, with no net moment. Spins are opposed in half of the Cu–Cu pairs at 6.57 Å and in all at 6.68 Å. The spins form (210) layers 1.8 to 2.6 Å apart, two up and two down. The moments within atomic spheres, whose radii are about 0.4 of each atom's shortest bond and so grow with it, are Cu ±0.51, Cl1 ±0.09, Cl2 ±0.08, Cl3 ±0.08 μB. With these spins parallel, the net moment is 1.00 μB per formula unit, which counts the spin outside the spheres too.", "This is the lowest state found from ten collinear starts. On the structure relaxed from parallel spins, rougher runs with fewer k-points give the states these energies in meV per Cu, by the share of Cu–Cu pairs that are opposed: this order (half at 6.57 Å and all at 6.68 Å), −1.3; half at 6.57 Å and half at 6.68 Å, −1.3; half at 6.57 Å and none at 6.68 Å, −1.3; all at 6.57 Å and none at 6.68 Å, −0.5; parallel, 0. With the full k-points, and relaxed only where that promised a gain, this state lies 1.3 meV per Cu below parallel spins. Relaxing this order promised next to no gain, so its structure is the one to which the parallel start relaxed. The list leaves out further states, from −0.4 up.", "Band gap (BLYP): 0.62 eV, direct. That is in the zone of the magnetic cell, which is twice as large as the crystal's primitive cell and folds its bands."]}, "run_times": {"this_calculation": ["The learned potential PET-MAD, first guess at the structure, which DFT may not use (28 atoms): 10 s on 4 vCPUs (AMD EPYC).", "BLYP single point, 9 runs (28 atoms): from 14 s (12 k-points, light settings) to 45 s (12 k-points, spin-polarised) on 4 vCPUs (AMD EPYC), summing to 5.0 min.", "BLYP single point, 7 runs (spin-polarised): from 12 s to 62 s (both of those: 56 atoms, 8 k-points, light settings) on 16 vCPUs, summing to 3.2 min.", "BLYP relaxation, 7 runs (spin-polarised): from 15 s (28 atoms, 24 k-points, 2 steps) to 1.9 min (56 atoms, 24 k-points, 2 steps) on 16 vCPUs, summing to 4.5 min.", "BLYP single point with band energies, 2 runs (56 atoms, 24 k-points, spin-polarised): 2.4 min (bands at 31 k-points) and 2.7 min (bands at 59 k-points) on 16 vCPUs.", "Together these used 3.8 vCPU-hours."]}}